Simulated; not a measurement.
{"material": "Er₃Si₅ on O-terminated diamond(001)", "family": "contacts to diamond", "design": {"semiconductor": "diamond", "face": "(001)", "contact": "Er3Si5", "termination": "O"}, "name": "Er₃Si₅ on O-terminated diamond(001)", "semiconductor": "diamond", "semiconductor_face": "(001)", "contact": "Er3Si5", "contact_structure": "AlB₂ type with ordered vacancies", "contact_space_group": "P-62m", "spin": "none, so any magnetic order is left out", "terminating_element": "O", "segregated_element": null, "method": "Periodic cells of alternating semiconductor and contact, each with two interfaces and its own orientation of the contact, which takes the strain. The learned potential PET-MAD chose each cell's endings and arrangement. Our DFT code then relaxed all but the semiconductor's middle in r²SCAN (PAW, 480 eV). A barrier joins r²SCAN's Fermi level to the bulk's HSE06 band edges through the electrostatic potential in that middle, with spin–orbit coupling in the valence edge. It and the interface energy are means of the cell's two interfaces. The interface energy is against the bulk semiconductor and the strained contact, whose strain energy is the learned potential's, at the chemical potentials given, which are in the middle of any range that is left free, and against the pure element for any added atoms. That with no reservoir has each cell at the potentials that favour it least, of those that the two crystals allow. A relaxation has settled once its forces are under 0.12 eV/Å and the next step promises under 0.03 eV, or once they are under 0.35 eV/Å and two steps have gained under 0.03 eV.", "check_against_measurements": {"summary": "This method failed its comparison with measurements on such contacts. Against published hole barriers of 38 contacts on bare or terminated diamond, it was 0.62 eV off (root mean square), and 0.31 eV too high on average. The difference between two contacts or terminations was 0.66 eV off, which ties with the 0.67 eV of predicting none. Compounds and interface energies are unchecked. That comparison came before terminated faces were made to keep their order, and a rerun of most of those cases was no better. The calculated gap is 5.30 eV, against a measured 5.47 (as quoted by Baumann and Nemanich, Journal of Applied Physics 83, 2072, 1998). So these values are this method's, and aren't known to be a real contact's.", "properties": {}}, "known_limit": "Where our DFT code holds a lanthanide's 4f shell in the core, it uses pslibrary's PAW files with an added f projector. That projector was set by agreement with VASP, so a repeat in VASP isn't wholly independent.", "notes": ["with one cell, the barrier is that of the arrangement found, and another search could give a different one", "the interface energy includes the added atoms' binding, against their own gas or crystal, so it can be negative", "the 4f electrons of Er are held in the core, as for a trivalent atom", "every interface is clean and at 0 K; the search lets the outer 3 to 4 Å of each crystal mix, which for a reactive metal can take up most or all of the contact, as that may be only 11 Å thick", "the search is short and can miss the lowest arrangement, and the barriers have no image lowering or band bending", "the k-mesh is shifted to leave out the zone's centre, so states at a band's very edge aren't sampled; a negative barrier means that the Fermi level lies in the band, and its size is rough", "VASP supplied the band edges' small steps from the k-mesh to the true extrema, and the spin–orbit shift", "the learned potential was given Y in place of Er", "each face has one terminating atom for each of its outer atoms, and the search favoured arrangements that keep that layer on it under the contact"], "electron_barrier_eV": 3.08, "hole_barrier_eV": 2.21, "hse06_band_gap_eV": 5.3, "interface_energy_J_per_m2": -3.54, "interface_energy_with_no_reservoir_J_per_m2": -3.3, "values_are": "means over the cells", "cells_without_a_result": 0, "barrier_standard_error_eV": 0.52, "barrier_standard_error_is": "from the 0.52 eV by which such a contact's cells usually scatter", "chemical_potentials_against_the_elements_eV": {"C": 0.0, "Er": -0.93, "Si": -0.56}, "cells": [{"contact_face": "(11-21)", "contact_strains_percent": [1.7, -5.5], "area_angstrom2": 57.1, "formula": "C153Er15O18Si22", "electron_barrier_eV": 3.08, "hole_barrier_eV": 2.21, "interface_energy_J_per_m2": -3.54, "rough_electron_barriers_at_the_semiconductors_upper_and_lower_faces_from_the_field_in_its_middle_eV": [3.0, 3.17], "k_mesh": [4, 4, 1], "largest_force_eV_per_angstrom": 0.313, "relaxation_settled": true, "thickest_mixed_layer_angstrom": 0.0, "contact_atoms": 37, "contact_atoms_over_3.6_angstrom_from_the_semiconductors": 28, "structure_from_the_learned_potential": {"lattice_angstrom": [[7.553, 0.0, 0.0], [0.0, 7.553, 0.0], [0.893, -1.057, 31.238]], "species": ["Si", "Si", "Er", "Er", "Er", "Si", "Si", "Si", "Er", "Er", "Er", "Si", "Si", "O", "O", "O", "O", "O", "O", "O", "O", "O", "C", "C", "C", "C", "C", "C", "C", "C", "C", "C", "C", "C", "C", "C", "C", "C", "C", "C", "C", "C", "C", "C", "C", "C", "C", "C", "C", "C", "C", "C", "C", "C", "C", "C", "C", "C", "C", "C", "C", "C", "C", "C", "C", "C", "C", "C", "C", "C", "C", "C", "C", "C", "C", "C", "C", "C", "C", "C", "C", "C", "C", "C", "C", "C", "C", "C", "C", "C", "C", "C", "C", "C", "C", "C", "C", "C", "C", "C", "C", "C", "C", "C", "C", "C", "C", "C", "C", "C", "C", "C", "C", "C", "C", "C", "C", "C", "C", "C", "C", "C", "C", "C", "C", "C", "C", "C", "C", "C", "C", "C", "C", "C", "C", "C", "C", "C", "C", "C", "C", "C", "C", "C", "C", "C", "C", "C", "C", "C", "C", "C", "C", "C", "C", "C", "C", "C", "C", "C", "C", "C", "C", "C", "C", "C", "C", "C", "C", "C", "C", "C", "C", "C", "C", "O", "O", "O", "O", "O", "O", "O", "O", "O", "Si", "Er", "Er", "Er", "Si", "Si", "Si", "Si", "Er", "Si", "Er", "Er", "Si", "Si", "Si", "Si", "Si", "Si", "Er", "Er", "Er", "Si", "Si", "Si"], "cartesian_positions_angstrom": [[1.863, 6.716, -12.759], [6.855, 1.702, -12.74], [3.94, 1.306, -12.635], [1.483, 3.799, -12.419], [6.547, 6.318, -12.42], [3.793, 6.12, -11.604], [6.287, 3.598, -11.368], [1.213, 1.08, -11.539], [3.808, 3.74, -9.782], [6.274, 1.086, -9.732], [1.534, 6.386, -9.647], [1.132, 2.804, -9.655], [6.216, 5.454, -9.536], [2.386, 2.482, -8.477], [-0.024, 2.56, -8.402], [7.498, 5.056, -8.455], [7.644, 7.587, -8.391], [5.011, 5.038, -8.397], [2.572, 4.99, -8.358], [2.63, 0.019, -8.316], [4.96, 2.454, -8.322], [5.11, 7.464, -8.278], [2.154, 7.541, -7.062], [4.995, 2.497, -7.071], [2.077, 2.528, -7.09], [0.445, 2.535, -7.061], [2.917, 5.034, -7.053], [0.086, 5.049, -7.096], [5.018, 7.526, -7.062], [0.461, 7.567, -7.078], [4.594, 5.039, -7.052], [5.033, 1.249, -6.271], [0.068, 3.802, -6.288], [4.987, 3.766, -6.273], [0.079, 6.289, -6.29], [0.09, 1.264, -6.246], [4.974, 6.281, -6.238], [2.517, 3.775, -6.24], [2.433, 1.265, -6.236], [2.53, 6.292, -6.211], [6.324, 1.258, -5.383], [6.306, 3.78, -5.396], [6.309, 6.298, -5.383], [3.743, 1.273, -5.362], [3.766, 6.334, -5.304], [1.281, 3.824, -5.322], [3.758, 3.726, -5.317], [1.283, 6.254, -5.317], [1.26, 1.266, -5.27], [6.3, 2.524, -4.487], [6.298, 5.036, -4.482], [6.3, 0.003, -4.475], [3.769, 2.503, -4.432], [3.768, 5.04, -4.438], [3.764, 0.014, -4.447], [1.266, 2.539, -4.43], [1.258, 5.038, -4.427], [1.263, 7.538, -4.43], [0.0, 0.0, -3.561], [0.0, 2.518, -3.561], [0.0, 5.036, -3.561], [2.518, 0.0, -3.561], [2.518, 2.518, -3.561], [2.518, 5.036, -3.561], [5.036, 0.0, -3.561], [5.036, 2.518, -3.561], [5.036, 5.036, -3.561], [0.0, 1.259, -2.67], [0.0, 3.777, -2.67], [0.0, 6.294, -2.67], [2.518, 1.259, -2.67], [2.518, 3.777, -2.67], [2.518, 6.294, -2.67], [5.036, 1.259, -2.67], [5.036, 3.777, -2.67], [5.036, 6.294, -2.67], [1.259, 6.294, -1.78], [1.259, 1.259, -1.78], [1.259, 3.777, -1.78], [3.777, 6.294, -1.78], [3.777, 1.259, -1.78], [3.777, 3.777, -1.78], [6.294, 6.294, -1.78], [6.294, 1.259, -1.78], [6.294, 3.777, -1.78], [1.259, 7.553, -0.89], [1.259, 2.518, -0.89], [1.259, 5.036, -0.89], [3.777, 7.553, -0.89], [3.777, 2.518, -0.89], [3.777, 5.036, -0.89], [6.294, 7.553, -0.89], [6.294, 2.518, -0.89], [6.294, 5.036, -0.89], [2.518, 5.036, 0.0], [2.518, 0.0, 0.0], [2.518, 2.518, 0.0], [5.036, 5.036, 0.0], [5.036, 0.0, 0.0], [5.036, 2.518, 0.0], [7.553, 5.036, 0.0], [7.553, 0.0, 0.0], [7.553, 2.518, 0.0], [2.518, 6.294, 0.89], [2.518, 1.259, 0.89], [2.518, 3.777, 0.89], [5.036, 6.294, 0.89], [5.036, 1.259, 0.89], [5.036, 3.777, 0.89], [7.553, 6.294, 0.89], [7.553, 1.259, 0.89], [7.553, 3.777, 0.89], [3.777, 3.777, 1.78], [3.777, 6.294, 1.78], [3.777, 1.259, 1.78], [6.294, 3.777, 1.78], [6.294, 6.294, 1.78], [6.294, 1.259, 1.78], [1.259, 3.777, 1.78], [1.259, 6.294, 1.78], [1.259, 1.259, 1.78], [3.777, 5.036, 2.67], [3.777, 7.553, 2.67], [3.777, 2.518, 2.67], [6.294, 5.036, 2.67], [6.294, 7.553, 2.67], [6.294, 2.518, 2.67], [1.259, 5.036, 2.67], [1.259, 7.553, 2.67], [1.259, 2.518, 2.67], [5.036, 2.518, 3.561], [5.036, 5.036, 3.561], [5.036, 0.0, 3.561], [7.553, 2.518, 3.561], [7.553, 5.036, 3.561], [7.553, 0.0, 3.561], [2.518, 2.518, 3.561], [2.518, 5.036, 3.561], [2.518, 0.0, 3.561], [5.038, 1.269, 4.418], [2.518, 1.266, 4.422], [7.538, 1.277, 4.435], [2.502, 3.762, 4.449], [0.012, 3.766, 4.446], [5.033, 3.763, 4.449], [5.03, 6.298, 4.471], [2.514, 6.296, 4.469], [7.554, 6.288, 4.467], [1.255, 1.257, 5.277], [3.82, 1.273, 5.296], [6.338, 3.761, 5.314], [6.24, 1.295, 5.319], [3.729, 3.756, 5.329], [1.257, 6.316, 5.366], [3.776, 6.291, 5.364], [1.263, 3.732, 5.372], [6.292, 6.31, 5.377], [1.237, 0.077, 6.213], [3.772, 0.035, 6.222], [1.267, 5.03, 6.244], [6.303, 4.985, 6.252], [6.26, 0.075, 6.251], [6.306, 2.543, 6.261], [3.778, 2.5, 6.254], [3.776, 4.996, 6.251], [1.255, 2.414, 6.271], [2.509, 0.354, 7.024], [5.002, 0.105, 7.043], [0.025, 5.02, 7.047], [2.523, 4.952, 7.065], [7.504, 0.414, 7.082], [5.04, 2.964, 7.083], [5.036, 4.644, 7.095], [2.548, 2.016, 7.083], [7.545, 2.115, 7.106], [2.524, 4.703, 8.272], [0.089, 5.079, 8.258], [2.495, 7.353, 8.293], [4.942, 0.327, 8.304], [7.416, 7.484, 8.324], [5.074, 5.132, 8.396], [0.061, 2.525, 8.426], [5.098, 2.666, 8.461], [2.666, 2.25, 8.481], [4.062, 1.613, 9.285], [3.562, 6.065, 9.735], [1.033, 0.933, 9.676], [6.526, 3.958, 9.741], [1.116, 6.011, 11.32], [4.896, 4.982, 12.434], [6.671, 1.883, 11.728], [2.238, 7.585, 12.554], [4.292, 2.138, 13.194], [6.743, 3.743, 13.414], [2.028, 4.643, 13.679], [6.944, 7.126, 13.417], [4.07, 6.742, 13.801], [1.428, 2.423, 12.097], [7.44, 5.234, 15.48], [4.865, 8.134, 15.616], [3.007, 2.527, 15.857], [1.322, 1.705, 14.295], [2.081, 7.344, 16.204], [7.161, 2.522, 16.253], [4.666, 5.002, 16.244], [1.771, 4.471, 16.629], [6.767, 7.133, 16.603], [5.318, 3.116, 18.467]]}, "structure_relaxed_in_r2scan": {"lattice_angstrom": [[7.553, 0.0, 0.0], [0.0, 7.553, 0.0], [0.935, -1.074, 30.804]], "species": ["Si", "Si", "Er", "Er", "Er", "Si", "Si", "Si", "Er", "Er", "Er", "Si", "Si", "O", "O", "O", "O", "O", "O", "O", "O", "O", "C", "C", "C", "C", "C", "C", "C", "C", "C", "C", "C", "C", "C", "C", "C", "C", "C", "C", "C", "C", "C", "C", "C", "C", "C", "C", "C", "C", "C", "C", "C", "C", "C", "C", "C", "C", "C", "C", "C", "C", "C", "C", "C", "C", "C", "C", "C", "C", "C", "C", "C", "C", "C", "C", "C", "C", "C", "C", "C", "C", "C", "C", "C", "C", "C", "C", "C", "C", "C", "C", "C", "C", "C", "C", "C", "C", "C", "C", "C", "C", "C", "C", "C", "C", "C", "C", "C", "C", "C", "C", "C", "C", "C", "C", "C", "C", "C", "C", "C", "C", "C", "C", "C", "C", "C", "C", "C", "C", "C", "C", "C", "C", "C", "C", "C", "C", "C", "C", "C", "C", "C", "C", "C", "C", "C", "C", "C", "C", "C", "C", "C", "C", "C", "C", "C", "C", "C", "C", "C", "C", "C", "C", "C", "C", "C", "C", "C", "C", "C", "C", "C", "C", "C", "O", "O", "O", "O", "O", "O", "O", "O", "O", "Si", "Er", "Er", "Er", "Si", "Si", "Si", "Si", "Er", "Si", "Er", "Er", "Si", "Si", "Si", "Si", "Si", "Si", "Er", "Er", "Er", "Si", "Si", "Si"], "cartesian_positions_angstrom": [[1.797, 6.678, -12.649], [6.76, 1.65, -12.668], [3.86, 1.27, -12.582], [1.389, 3.778, -12.313], [6.482, 6.314, -12.372], [3.769, 6.085, -11.527], [6.208, 3.598, -11.344], [1.168, 1.077, -11.47], [3.792, 3.764, -9.728], [6.285, 1.102, -9.658], [1.509, 6.382, -9.622], [1.149, 2.814, -9.653], [6.213, 5.39, -9.558], [2.398, 2.512, -8.46], [0.0, 2.539, -8.406], [7.545, 5.041, -8.49], [7.62, 7.57, -8.376], [5.026, 5.035, -8.393], [2.562, 5.004, -8.368], [2.59, 0.042, -8.333], [4.974, 2.468, -8.362], [5.075, 7.489, -8.272], [2.152, 7.554, -7.073], [5.004, 2.506, -7.077], [2.082, 2.524, -7.085], [0.437, 2.529, -7.058], [2.919, 5.04, -7.065], [0.047, 5.044, -7.106], [5.017, 7.536, -7.047], [0.443, 7.557, -7.069], [4.627, 5.038, -7.049], [5.034, 1.26, -6.271], [0.049, 3.802, -6.29], [4.99, 3.764, -6.267], [0.06, 6.281, -6.286], [0.088, 1.261, -6.242], [4.987, 6.288, -6.238], [2.517, 3.777, -6.244], [2.441, 1.266, -6.236], [2.522, 6.294, -6.22], [6.327, 1.256, -5.38], [6.3, 3.774, -5.391], [6.307, 6.3, -5.381], [3.746, 1.262, -5.366], [3.761, 6.332, -5.311], [1.272, 3.823, -5.322], [3.76, 3.73, -5.325], [1.272, 6.254, -5.319], [1.264, 1.268, -5.27], [6.298, 2.519, -4.481], [6.3, 5.036, -4.482], [6.298, 0.0, -4.473], [3.773, 2.505, -4.449], [3.769, 5.035, -4.449], [3.77, 0.01, -4.448], [1.262, 2.534, -4.428], [1.259, 5.041, -4.428], [1.263, 7.542, -4.431], [0.0, 0.0, -3.561], [0.0, 2.518, -3.561], [0.0, 5.036, -3.561], [2.518, 0.0, -3.561], [2.518, 2.518, -3.561], [2.518, 5.036, -3.561], [5.036, 0.0, -3.561], [5.036, 2.518, -3.561], [5.036, 5.036, -3.561], [0.0, 1.259, -2.67], [0.0, 3.777, -2.67], [0.0, 6.294, -2.67], [2.518, 1.259, -2.67], [2.518, 3.777, -2.67], [2.518, 6.294, -2.67], [5.036, 1.259, -2.67], [5.036, 3.777, -2.67], [5.036, 6.294, -2.67], [1.259, 6.294, -1.78], [1.259, 1.259, -1.78], [1.259, 3.777, -1.78], [3.777, 6.294, -1.78], [3.777, 1.259, -1.78], [3.777, 3.777, -1.78], [6.294, 6.294, -1.78], [6.294, 1.259, -1.78], [6.294, 3.777, -1.78], [1.259, 7.553, -0.89], [1.259, 2.518, -0.89], [1.259, 5.036, -0.89], [3.777, 7.553, -0.89], [3.777, 2.518, -0.89], [3.777, 5.036, -0.89], [6.294, 7.553, -0.89], [6.294, 2.518, -0.89], [6.294, 5.036, -0.89], [2.518, 5.036, 0.0], [2.518, 0.0, 0.0], [2.518, 2.518, 0.0], [5.036, 5.036, 0.0], [5.036, 0.0, 0.0], [5.036, 2.518, 0.0], [7.553, 5.036, 0.0], [7.553, 0.0, 0.0], [7.553, 2.518, 0.0], [2.518, 6.294, 0.89], [2.518, 1.259, 0.89], [2.518, 3.777, 0.89], [5.036, 6.294, 0.89], [5.036, 1.259, 0.89], [5.036, 3.777, 0.89], [7.553, 6.294, 0.89], [7.553, 1.259, 0.89], [7.553, 3.777, 0.89], [3.777, 3.777, 1.78], [3.777, 6.294, 1.78], [3.777, 1.259, 1.78], [6.294, 3.777, 1.78], [6.294, 6.294, 1.78], [6.294, 1.259, 1.78], [1.259, 3.777, 1.78], [1.259, 6.294, 1.78], [1.259, 1.259, 1.78], [3.777, 5.036, 2.67], [3.777, 7.553, 2.67], [3.777, 2.518, 2.67], [6.294, 5.036, 2.67], [6.294, 7.553, 2.67], [6.294, 2.518, 2.67], [1.259, 5.036, 2.67], [1.259, 7.553, 2.67], [1.259, 2.518, 2.67], [5.036, 2.518, 3.561], [5.036, 5.036, 3.561], [5.036, 0.0, 3.561], [7.553, 2.518, 3.561], [7.553, 5.036, 3.561], [7.553, 0.0, 3.561], [2.518, 2.518, 3.561], [2.518, 5.036, 3.561], [2.518, 0.0, 3.561], [5.037, 1.262, 4.428], [2.534, 1.266, 4.434], [7.544, 1.266, 4.438], [2.509, 3.766, 4.448], [0.013, 3.769, 4.449], [5.039, 3.767, 4.454], [5.027, 6.299, 4.482], [2.516, 6.293, 4.474], [7.548, 6.302, 4.476], [1.262, 1.258, 5.28], [3.823, 1.259, 5.314], [6.34, 3.771, 5.318], [6.25, 1.282, 5.325], [3.733, 3.75, 5.329], [1.256, 6.322, 5.371], [3.772, 6.295, 5.38], [1.272, 3.742, 5.366], [6.287, 6.313, 5.394], [1.237, 0.076, 6.226], [3.781, 0.034, 6.255], [1.265, 5.033, 6.247], [6.293, 4.993, 6.25], [6.245, 0.079, 6.3], [6.3, 2.538, 6.242], [3.791, 2.49, 6.257], [3.786, 4.99, 6.256], [1.273, 2.43, 6.27], [2.502, 0.349, 7.038], [4.983, 0.079, 7.114], [0.012, 5.047, 7.045], [2.526, 4.944, 7.066], [7.502, 0.424, 7.101], [5.054, 2.937, 7.07], [5.045, 4.637, 7.091], [2.566, 2.023, 7.102], [7.555, 2.139, 7.094], [2.519, 4.761, 8.268], [0.06, 5.135, 8.253], [2.439, 7.36, 8.303], [4.847, 0.208, 8.492], [7.429, 7.577, 8.364], [5.075, 5.061, 8.397], [0.098, 2.555, 8.397], [5.146, 2.639, 8.434], [2.701, 2.238, 8.49], [4.143, 1.642, 9.318], [3.693, 6.157, 9.631], [1.095, 1.0, 9.686], [6.526, 3.929, 9.704], [1.109, 5.809, 11.142], [4.87, 4.911, 12.26], [6.728, 1.814, 11.662], [2.164, 7.396, 12.479], [4.099, 2.04, 12.584], [6.692, 3.697, 13.292], [2.104, 4.637, 13.64], [6.867, 7.007, 13.202], [4.062, 6.724, 13.659], [1.2, 3.305, 11.497], [7.418, 5.201, 15.246], [4.759, 8.29, 15.332], [2.782, 2.468, 15.38], [1.103, 1.795, 13.534], [2.007, 7.317, 15.88], [7.216, 2.428, 15.959], [4.641, 4.968, 16.0], [1.736, 4.409, 16.377], [6.683, 7.138, 16.242], [5.246, 3.027, 18.038]]}}], "notes_on_the_results": {"notes": ["the search could add or remove atoms at the chemical potentials given, as if from a reservoir, and the interface energy includes what that gained; had the two crystals been their only source, with pure elements left over, the same cells would give −3.30 J/m², or less if those elements reacted in turn"]}, "run_times": ["structure search with the learned potential PET-MAD (208 atoms): 1,893 s on 16 vCPUs (AMD EPYC).", "r²SCAN relaxation in our DFT code (208 atoms): 280 s on 16 vCPUs (AMD EPYC).", "r²SCAN single point in our DFT code (208 atoms): 390 s on 16 vCPUs (AMD EPYC)."]}